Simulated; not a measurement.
{"formula": "BiMgVO5", "space_group": "P2_1/c", "property": "point defect", "of": {"defect": "Si on V's site"}, "method": {"name": "r²SCAN supercell at one k-point, searched from several starting structures in PBEsol, relaxed in VASP, given its energies by single points in our DFT code, corrected for its size, and set against HSE06's band edges", "program": "VASP 6.6.1 for the supercells' structures, with our DFT code for their energies, our DFT code for the band edges and the permittivity, and pydefect 0.10.1 for the correction", "known_error": "Twenty-four acceptors' levels were 0.26 eV from measured ones on average, and mostly too deep, and localised holes were up to 0.8 eV too deep; formation energies were 0.5 eV off for Schottky and Frenkel pairs, nearly all in halides, and a like calculation of neutral oxygen vacancies was 0.8 eV off. All those tests but the oxygen vacancies' had VASP's energies for the supercells, and not our DFT code's. The cells weren't relaxed again in our DFT code, which would usually change the energies only slightly. A capture's relaxation and emission peak are more sensitive to that."}, "notes": ["Charges from +3 to −1 were calculated, in a supercell of 96 atoms whose images lie 10.4 Å apart. There, at one mean-value k-point, away from Γ, VASP relaxed 15 defect structures with PBEsol, and then, with r²SCAN, the best at each charge that the defect held. A relaxation stops, often at its first step in the second functional, once it is predicted to gain under 4 meV more in the first or 8 meV in the second, and that gain is counted. One that runs out of steps may have up to 50 meV left. The size correction (after Kumagai and Oba) uses a static permittivity of 9 to 22 by axis.", "Only the nearest neighbours are listed, so longer bonds may be left out. In such a compound of Bi and V, HSE06's gap may be too wide as well as too narrow, and the levels' depths err with it. The edges' error also passes into the formation energies of charged states, and of those with a shallow or localised carrier.", "The remaining notes are on the crystal's structure and ground state.", "With spin–orbit coupling a gap in r²SCAN is usually too narrow, so it needn't be nearer the real one than the gap without."], "caution": "Some of these results are doubtful; see the notes after them.", "structure": {"cell": {"a": 5.31, "b": 11.605, "c": 7.847, "beta": 113.03}, "sites": [["Bi", "4e", 0.0656, 0.0947, 0.1796], ["Mg", "4e", 0.4491, 0.079, 0.8236], ["V", "4e", 0.1897, 0.6492, 0.9732], ["O", "4e", 0.1493, 0.1729, 0.6311], ["O", "4e", 0.2373, 0.0261, 0.9837], ["O", "4e", 0.2569, 0.5731, 0.1741], ["O", "4e", 0.2958, 0.5699, 0.8261], ["O", "4e", 0.3261, 0.7145, 0.5155]], "relaxed_in": "r²SCAN", "starting_structure": "a calculated one from the Materials Project"}, "values": {"host_band_gap_eV": 4.4, "stable_charges": [0, -1], "further_charges_may_be_stable": true, "transition_levels": [{"charges": "0/-1", "above_valence_band_eV": 1.17, "below_conduction_band_eV": 3.22, "kind": "hole localised at the defect"}], "formation_energy_with_fermi_level_at_valence_band_top_eV": {"0": 1.51, "-1": 2.69}, "formation_energy_with_fermi_level_in_mid_gap_eV": 0.49, "growth_for_these_energies": {"favours_the_defect": "most", "chemical_potentials_from_elements_at_0_K_eV": {"Si": -7.27, "V": -6.87}, "in_equilibrium_with": ["O₂ gas at 1000 K and 1 bar", "solid Bi₄Si₃O₁₂ from the Materials Project", "solid Bi₁₂SiO₂₀ from the Materials Project", "solid Mg₂SiO₄ from the Materials Project"]}, "unpaired_electrons": {"0": 1, "-1": 0}, "capture_of_a_carrier": {"charge_before": 0, "captures": "electron", "zero_phonon_line_eV": 3.22, "relaxation_energy_eV": 1.2, "mean_phonon_energy_meV": 63, "huang_rhys_factor": 19.1, "classical_barrier_to_nonradiative_capture_eV": 0.86, "emission_peak_if_radiative_eV": 2.03, "emission_width_at_300_K_eV": 0.7}}, "ground_state": {"method": "r²SCAN", "program": "our DFT code", "energy_above_hull_meV_per_atom": 0, "magnetic_order": "none"}, "notes_on_the_results": {"notes": ["Aligned by the mean electrostatic potential, HSE06's valence-band top lies 0.50 eV below r²SCAN's, and its conduction-band bottom 0.45 eV above r²SCAN's, whose gap is 3.44 eV with the supercell's settings. These values leave out spin–orbit coupling, which narrows the ground state's gap by 0.11 eV. Unless it is said below, a deep level stays put while those edges move, so its depth changes by that edge's shift.", "The formation energies and levels are from single points in our DFT code with r²SCAN, at the same k-point, on the structures that VASP relaxed: the perfect cell's and the defect's at charges of +2, +1, 0 and −1, and also as the trapped hole distorts it. The elements' energies are our DFT code's too, as the chemical potentials are. The structures, the spins, the orbitals that decide which states count and the relaxation that follows a capture are VASP's. So are r²SCAN's own gap and band edges above, and the energy by which the perfect crystal traps a carrier, which therefore compares only roughly with the energies here.", "At the level (0/−1) the hole is localised on a single O (one with 1 Bi, 1 Mg and 1 Si neighbours). Its energy is taken from the orbital that it empties, in the distorted cell with that orbital filled, since r²SCAN would spread it out, and moves with the valence-band top from r²SCAN to HSE06. It isn't known whether the defect can turn positive, since no starting structure put a second hole into the first one's distortion.", "At a charge of −1, it has 4 O at 1.63 to 1.66 Å, where V had 4 O at 1.68 to 1.73 Å. At a charge of 0 the defect has the localised hole. 73% of its orbital is on one O, with 13% in all on two more O nearby. The first O's bond to Si, of 1.63 Å, lengthens by 0.05 Å, its bond to Mg, of 1.98 Å, lengthens by 0.07 Å, and its bond to Bi, of 2.56 Å, lengthens by 0.46 Å. The O moves 0.31 Å relative to those neighbours.", "At a charge of 0 the defect can capture an electron from the conduction-band bottom, which frees 3.22 eV. The atoms then move, by 4.1 amu^½ Å in mass-weighted distance, and give 1.20 eV to phonons, so the emission peaks at 2.03 eV. Of that relaxation, 0.34 eV is the correction for the cell's size, mostly for the ions' polarisation beyond it. The motion and its forces are only those within the cell. By the forces that set off that motion, the phonons' mean energy is 63 meV, and so the Huang–Rhys factor is 19. That makes the band 0.64 eV wide at half its height in the cold, and 0.70 eV at 300 K. The two states' parabolas cross 0.86 eV up, which is the classical barrier to capture without light. Any error in HSE06's gap passes into these energies. Stiff modes rule the phonons' mean energy, so the Huang–Rhys factor is a lower bound. The electron is taken from its band's edge, though by this method it first traps itself in this crystal, by 0.79 eV, which would lower the zero-phonon line by as much. In our tests in GaN, this method's emission peaks were 0.15 to 0.9 eV too low.", "At a charge of +1, r²SCAN's own state would be stable. It is left out, since this method can't put a further hole's energy on the same footing as the trapped first one's, so the defect may well turn positive.", "These further numbers aren't settled. A state at a charge of +1 isn't counted, since this method can't put a further, loosely held hole on the same footing as the trapped first one. If it is counted, then by r²SCAN's own states, at +2, +1, 0 and −1, without the trapped one, (+1/−1) lies 0.79 eV above the valence-band top.", "By this method a hole also traps itself in the perfect crystal, by 0.47 eV, so no more than the rest of its depth binds it to the defect.", "O₂ is taken as no richer than at 1000 K and 1 bar, and all else is at 0 K. With the Fermi level less than 1.71 eV below the conduction-band bottom its energy is below zero, so it would form until it had pushed the Fermi level back.", "The remaining notes are on the crystal's structure and ground state.", "Learned potentials relaxed some other structures of this formula and put them higher, and DFT didn't calculate them, so one may still be lower.", "The ground state's band edges weren't searched for again with spin–orbit coupling, so its gap with that may be too wide.", "Without spin–orbit coupling, a wide gap in r²SCAN of an oxide of Bi is typically within about 10% of the measured edge of absorption."]}, "run_times": {"this_property": ["Our DFT code, r²SCAN single point (32 atoms, 24 k-points): 20 s on 4 vCPUs (AMD EPYC).", "Our DFT code, HSE06 single point with band energies (32 atoms, 12 k-points, bands at 5 k-points): 3.6 min on 16 vCPUs (AMD EPYC).", "Our DFT code, r²SCAN single point with band energies (32 atoms, 48 k-points, bands at 4 k-points): 12 s on 16 vCPUs (AMD EPYC).", "Our DFT code, r²SCAN DFPT Γ-point phonons, permittivity and Born charges with their ground state (32 atoms, 24 k-points, further k-points of its own for the field's response): 99 s on 16 vCPUs (AMD EPYC).", "pydefect, finite-size charge corrections, 23 runs: 2 to 5 s each on 4 vCPUs, summing to 52 s.", "Our DFT code, r²SCAN single point, 6 runs (96 atoms, 1 k-point): from 69 s (charged cell) to 3.6 min (spin-polarised) on 4 vCPUs (Intel Xeon), summing to 15 min.", "Our DFT code, r²SCAN single point with band energies (32 atoms, 48 k-points, bands at 13 k-points): 83 s on 4 vCPUs (Intel Xeon).", "Its runs, timed or not, include those on the perfect crystal, and any on an element, but not those behind its hull of competing phases."]}}